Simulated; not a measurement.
{"formula": "SrZnPu2N4", "space_group": "Cmcm", "property": "electric field gradients and quadrupole couplings", "method": {"name": "r²SCAN", "program": "dft", "known_error": "In our tests on 74 crystals, none a known magnet or with a U, 83 quadrupole couplings lay typically 10% from the measured ones, but small ones can be far off, and in four salts with nearly degenerate d orbitals Fe's Mössbauer splittings were mostly 1.6 to 3 times too large."}, "notes": ["The gradients are for atoms at rest. Vzz is the tensor's principal value of largest size. A coupling is the size of eQVzz/h, for the isotope's tabulated quadrupole moment Q (Stone, IAEA, INDC(NDS)-0833, 2021). A site's number counts its element's sites in the structure's order.", "Spin–orbit coupling is left out, which can move the gradients at and beside Pu. In our tests it moved some heavy elements' by next to nothing, and Bi's in Bi₂Se₃ by over half.", "The gradients are those of the magnetic state, whose order, uneven filling of the orbitals or slight distortion can give a site a gradient or an asymmetry that the structure's symmetry forbids. Where it makes a site's atoms differ, the largest is given. An NQR line leaves out the hyperfine field of that order, which would split it.", "The remaining notes are on the crystal's structure and ground state.", "A partly filled 5f shell has several states in r²SCAN, and a calculation can end in one that is up to 0.1 eV per atom above the lowest, with another gap and another ranking of the magnetic orders.", "r²SCAN puts the filled 5f levels of plutonium too high and the empty ones too low, so the real gap may be much wider than r²SCAN's. Spin–orbit coupling, which is left out, splits the 5f bands of plutonium, and may change the band gap markedly.", "r²SCAN can choose the wrong magnetic order, or give one to a crystal that really has none."], "caution": "Some of these results are doubtful; see the notes after them.", "values": {"sites": {"Sr": {"Vzz_1e21_V_per_m2": -2.56, "asymmetry": 0.41, "isotope": "87Sr", "quadrupole_coupling_size_MHz": 18.9, "highest_NQR_line_MHz": 3.11}, "Zn": {"Vzz_1e21_V_per_m2": -3.68, "asymmetry": 0.51, "isotope": "67Zn", "quadrupole_coupling_size_MHz": 10.9, "highest_NQR_line_MHz": 3.11}, "Pu": {"Vzz_1e21_V_per_m2": null}, "N1": {"Vzz_1e21_V_per_m2": 3.11, "asymmetry": 0.11, "Vzz_axis": "at 90° to its shortest bond (to Pu)", "isotope": "14N", "quadrupole_coupling_size_MHz": 1.54, "highest_NQR_line_MHz": 1.19}, "N2": {"Vzz_1e21_V_per_m2": 3.35, "asymmetry": 0.86, "Vzz_axis": "at 37° to its shortest bond (to Zn)", "isotope": "14N", "quadrupole_coupling_size_MHz": 1.66, "highest_NQR_line_MHz": 1.6}, "N3": {"Vzz_1e21_V_per_m2": 1.42, "asymmetry": 0.58, "Vzz_axis": "at 17° to its shortest bond (to Zn)", "isotope": "14N", "quadrupole_coupling_size_MHz": 0.701, "highest_NQR_line_MHz": 0.627}}}, "structure": {"cell": {"a": 3.536, "b": 11.629, "c": 11.694}, "sites": [["Sr", "4c", 0, 0.0994, 0.25], ["Zn", "4c", 0, 0.8325, 0.25], ["Pu", "8f", 0, 0.3688, 0.0534], ["N", "4a", 0, 0, 0], ["N", "4c", 0, 0.4289, 0.25], ["N", "8f", 0, 0.2559, 0.6058]], "relaxed_in": "r²SCAN", "starting_structure": "a calculated one from the Alexandria database"}, "ground_state": {"method": "r²SCAN", "program": "dft", "energy_above_hull_meV_per_atom": null, "magnetic_order": "ferromagnetic"}, "notes_on_the_results": {"notes": ["In 10²¹ V/m², Vzz comes out as +28.1 (asymmetry 0.72) at Pu. That isn't given as a value, since the f shell may be partly filled, and this calculation can't be relied on for which of its orbitals are filled.", "By Löwdin's projections, N1's p orbital along the axis of Vzz holds 1.28 electrons, and the two across it 1.36 each on average; N2's p orbital along the axis of Vzz holds 1.38 electrons, and the two across it 1.44 each on average; N3's p orbital along the axis of Vzz holds 1.38 electrons, and the two across it 1.38 each on average. These counts move charge from anions to cations, so they compare only between sites with like neighbours, and to about 0.03 electron. In our tests an imbalance of under 0.2 electron followed the gradient poorly.", "Where the asymmetry is near 1, Vzz's sign and axis say little.", "The remaining notes are on the crystal's structure and ground state.", "The ground state's moments on plutonium are the spins alone, without the orbital moments that spin–orbit coupling brings. The real moments on plutonium, and their order, may be quite different, or they may vanish.", "An order of the f orbitals shifts atoms by up to 0.04 Å, which is averaged out in the structure that is given.", "The f electrons can settle in several states here, and a plain start needn't reach the lowest. So after a first relaxation and search of the magnetic orders, the DFT code searched for it, on coarse settings and with no symmetry imposed. The r²SCAN structure and order were then found again, starting from that search's orbitals, which may have less symmetry than the structure that is given. A lower state may still exist, as in a larger cell. The crystal isn't compared with competing phases, since their orbitals weren't searched in that way. The ground state wasn't run with spin–orbit coupling, since such a run can't be started from chosen orbitals here."]}, "run_times": {"this_property": ["r²SCAN single point with electric field gradients (16 atoms, 192 k-points, spin-polarised): 14 min on 4 vCPUs (Intel Xeon).", "r²SCAN single point (16 atoms, 192 k-points, spin-polarised): 13 min on 4 vCPUs (Intel Xeon).", "Together these used 1.8 vCPU-hours."]}}